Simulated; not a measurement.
{"formula": "HfNi5P", "space_group": "P4/mmm", "property": "electric field gradients and quadrupole couplings", "method": {"name": "r²SCAN", "program": "our DFT code", "known_error": "In our tests on 74 crystals, 83 quadrupole couplings of various elements lay typically 10% from the measured ones, and within 25% four times in five, though small ones can be far off."}, "notes": ["The gradients are for atoms at rest. Vzz is the tensor's principal value of largest size. A coupling is the size of eQVzz/h, for the isotope's tabulated quadrupole moment Q (Stone, IAEA, INDC(NDS)-0833, 2021). A site's number counts its element's sites in the structure's order.", "Spin–orbit coupling is left out, which can move the gradients at and beside Hf. In our tests it moved some heavy elements' by next to nothing, and Bi's in Bi₂Se₃ by over half."], "caution": "Some of these results are doubtful; see the notes after them.", "values": {"sites": {"Hf": {"Vzz_1e21_V_per_m2": 1.83, "asymmetry": 0.0, "Vzz_axis": "along c", "isotope": "177Hf", "quadrupole_coupling_size_MHz": 149, "highest_NQR_line_MHz": 32.0}, "Ni1": {"Vzz_1e21_V_per_m2": -2.41, "asymmetry": 0.0, "isotope": "61Ni", "quadrupole_coupling_size_MHz": 9.43, "highest_NQR_line_MHz": 4.72}, "Ni2": {"Vzz_1e21_V_per_m2": -0.92, "asymmetry": 0.1, "isotope": "61Ni", "quadrupole_coupling_size_MHz": 3.61, "highest_NQR_line_MHz": 1.81}, "P": {"Vzz_1e21_V_per_m2": 3.51, "asymmetry": 0.0}}}, "structure": {"cell": {"a": 3.664, "c": 6.384}, "sites": [["Hf", "1a", 0, 0, 0], ["Ni", "1c", 0.5, 0.5, 0], ["Ni", "4i", 0, 0.5, 0.2974], ["P", "1d", 0.5, 0.5, 0.5]], "relaxed_in": "r²SCAN", "starting_structure": "a calculated one from the Alexandria database"}, "ground_state": {"method": "r²SCAN", "program": "our DFT code", "energy_above_hull_meV_per_atom": 46, "magnetic_order": "none"}, "notes_on_the_results": {"notes": ["The gradient at Ni1 and Ni2 is less sure than the known error says. In our repeats of gradients over 0.3 × 10²¹ V/m² that passed our other checks, our DFT code's and VASP's sizes differed by over a quarter at 17 of 48 sites of Ni and 12 of 44 of Ir, against 4% of all others.", "At Ni1, Ni2 and P, a coarser mesh of k-points may change the gradient by up to a quarter, or by 0.04 × 10²¹ V/m² where it is small."]}, "run_times": {"this_property": ["Our DFT code, r²SCAN single point with electric field gradients (7 atoms, 4,356 k-points): 16 s on 16 vCPUs (AMD EPYC).", "Our DFT code, r²SCAN single point with electric field gradients (7 atoms, 2,016 k-points): 37 s on 4 vCPUs (AMD EPYC).", "Together these used 6.7 vCPU-minutes."]}}